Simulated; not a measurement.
{"formula": "Ba3Lu2O5F2", "space_group": "I4/mmm", "property": "relaxed structure and formation energy", "method": {"name": "r²SCAN", "program": "dft", "known_error": "On oxides and halides in our tests, it missed measured formation enthalpies by 0.07 eV per atom and volumes by 1% on average. Its competing phases and elements may have used any of our builds. Put on one zero, their energies agreed within 0.13 meV per atom in nine of ten, but about one magnetic run in fifty ended in another state."}, "notes": ["A learned potential took the relaxation's first steps, and DFT finished it. No distortion of lower symmetry was looked for, except any that an order of spins or orbitals brings, so the crystal may be unstable against one.", "The hull is built from a list of measured and predicted phases of these elements, in the same method. Most of those were relaxed by a learned potential and then loosely by DFT, which in a few left the potential's cell as it was.", "A label such as Ba1 counts that element's sites, in the structure's order.", "The formation energy is relative to bcc Ba, hcp Lu (ferromagnetic in r²SCAN, unlike the real metal; the moments lower that metal by about 25 meV per Lu atom), O₂ molecules and F₂ molecules.", "Our list of phases has no other structure of this formula, so none was compared.", "The gap in r²SCAN is typically 20 to 30% too narrow, by our tests."], "structure": {"cell": {"a": 4.319, "c": 22.347}, "sites": [["Ba", "2a", 0, 0, 0], ["Ba", "4e", 0, 0, 0.1762], ["Lu", "4e", 0, 0, 0.4061], ["O", "2b", 0, 0, 0.5], ["O", "8g", 0, 0.5, 0.1055], ["F", "4e", 0, 0, 0.2966]], "relaxed_in": "r²SCAN", "before_relaxation": {"source": "a calculated one, made by putting other elements into a structure from the Materials Project or the Crystallography Open Database and relaxing it with the learned potential PET-OMat", "space_group": "I4/mmm", "cell": {"a": 4.342, "c": 22.525}, "sites": [["Ba", "2a", 0, 0, 0], ["Ba", "4e", 0, 0, 0.1759], ["Lu", "4e", 0, 0, 0.4067], ["O", "2b", 0, 0, 0.5], ["O", "8g", 0, 0.5, 0.1045], ["F", "4e", 0, 0, 0.2969]]}}, "values": {"formation_energy_eV_per_atom": -3.606, "energy_above_hull_meV_per_atom": 1, "cohesive_energy_eV_per_atom": 6.17, "band_gap_eV": 3.88, "gap_is_direct": true, "least_direct_gap_eV": 3.88, "density_g_per_cm3": 7.01, "volume_Å3_per_atom": 17.37, "magnetic_order": "none", "dimensions_of_bonding": 3, "is_polar": false, "nearest_neighbours_Å": {"Lu–O": 2.1, "Lu–F": 2.45, "Ba–O": 2.68}, "neighbours": {"Ba1": "12 O (4 at 3.05 and 8 at 3.20 Å) [BaO₁₂ cuboctahedron]", "Ba2": "4 O at 2.68 Å and 5 F (1 at 2.69 and 4 at 3.11 Å)", "Lu": "5 O (1 at 2.10 and 4 at 2.18 Å) and 1 F at 2.45 Å [LuO₅F octahedron, uneven bonds, angles 83 to 97°]", "O1": "2 Lu at 2.10 Å (180° apart) and 4 Ba at 3.05 Å", "O2": "2 Lu at 2.18 Å (166° apart) and 4 Ba (2 at 2.68 and 2 at 3.20 Å)", "F": "1 Lu at 2.45 Å and 5 Ba (1 at 2.69 and 4 at 3.11 Å)"}, "shortest_distances_of_other_pairs_Å": {"Ba–Lu": 3.56, "Ba–Ba": 3.94}, "lowest_mixture_of_other_formulas": [{"formula": "Ba3Lu4O9", "space_group": "R3", "share_of_atoms": 0.444, "formation_energy_eV_per_atom": -3.486, "structure_is_from": "the Materials Project"}, {"formula": "Ba2LuO3F", "space_group": "P4/nmm", "share_of_atoms": 0.389, "formation_energy_eV_per_atom": -3.498, "structure_is_by_analogy": true}, {"formula": "BaF2", "space_group": "Fm-3m", "share_of_atoms": 0.167, "formation_energy_eV_per_atom": -4.183, "structure_is_from": "the Materials Project"}], "energy_above_that_mixture_meV_per_atom": 1}, "notes_on_the_results": {"notes": ["Through its 12 O, Ba1 shares faces with 6 Ba and 8 Lu, and corners with 12 Ba. Through its 4 O and 5 F, Ba2 shares faces with 5 Ba and 4 Lu, edges with 4 Ba, and corners with 8 Ba and 1 Lu. Through its 5 O and 1 F, Lu shares faces with 8 Ba, and corners with 1 Ba and 5 Lu (Lu–O–Lu 166 to 180°).", "The relaxed crystal is itself among the listed phases, one built by analogy with a form of Ba₃Sc₂O₅F₂.", "No moments survive from a start with parallel spins.", "The band gap is direct, at Γ. The valence bands are as high at the zone-boundary point k = (0, 0, 1), to within 0.01 eV. Here k is in the reciprocal axes of the conventional cell."]}, "run_times": {"relaxation_and_ground_state": ["The learned potential PET-MAD, first guess at the structure, which DFT may not use (12 atoms): 11 s on 4 vCPUs (AMD EPYC).", "r²SCAN single point, 2 runs (12 atoms): 11 s (49 k-points, spin-polarised) and 13 s (243 k-points) on 4 vCPUs (AMD EPYC).", "r²SCAN relaxation (12 atoms, 49 k-points, 6 steps): 11 s on 4 vCPUs (AMD EPYC).", "r²SCAN single point with band energies, 2 runs (12 atoms, 49 k-points): 7 s (bands at 6 k-points) and 13 s (bands at 47 k-points) on 4 vCPUs (AMD EPYC).", "Together these used 4.4 vCPU-minutes."]}}